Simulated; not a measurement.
{"formula": "Mg2RuH6", "space_group": "Fm-3m", "property": "elastic stiffness", "method": {"name": "r²SCAN, from the stresses under strains of about 1% with the atoms relaxed, at 0 K", "program": "dft", "known_error": "In our tests of r²SCAN on semiconductors and insulators without moments, the bulk modulus was typically 6% from the measured one (167 crystals), and the shear modulus 4%, mostly too high (57)."}, "notes": ["The constants are the independent ones, in Voigt's notation.", "The first three moduli are a polycrystal's, as Hill's means of Reuss's and Voigt's bounds, and they give the sound speeds and the Debye temperature. The hydrostatic bulk modulus is a single crystal's, in the limit of zero pressure. The minimum conductivity is Cahill's estimate of what vibrations alone would carry in the same solid fully disordered, at high temperature, and isn't the crystal's.", "An elastically stable crystal can still have unstable vibrations.", "The remaining notes are on the crystal's structure and ground state.", "The gap in r²SCAN is typically 20 to 30% too narrow, by our tests."], "values": {"bulk_modulus_GPa": 81.3, "shear_modulus_GPa": 57.4, "young_modulus_GPa": 139, "poisson_ratio": 0.21, "elastically_stable": true, "elastic_constants_GPa": {"C11": 162, "C12": 41.0, "C44": 55.4}, "density_g_per_cm3": 3.59, "hydrostatic_bulk_modulus_GPa": 81.3, "bulk_modulus_bounds_GPa": [81.3, 81.3], "shear_modulus_bounds_GPa": [57.4, 57.5], "universal_anisotropy_index": 0.0, "bulk_over_shear_modulus": 1.42, "young_moduli_along_x_y_z_GPa": [146, 146, 146], "linear_compressibilities_along_x_y_z_per_TPa": [4.1, 4.1, 4.1], "longitudinal_sound_speed_km_per_s": 6.63, "transverse_sound_speed_km_per_s": 4.0, "mean_sound_speed_km_per_s": 4.42, "debye_temperature_K": 658, "minimum_lattice_thermal_conductivity_W_per_m_K": 2.0}, "structure": {"cell": {"a": 6.605}, "sites": [["Mg", "8c", 0.25, 0.25, 0.25], ["Ru", "4a", 0, 0, 0], ["H", "24e", 0.2526, 0, 0]], "relaxed_in": "r²SCAN", "starting_structure": "a calculated one from the Materials Project"}, "ground_state": {"method": "r²SCAN", "program": "dft", "energy_above_hull_meV_per_atom": 0, "magnetic_order": "none"}, "run_times": {"this_property": ["r²SCAN relaxation in a fixed cell for the elastic constants, 3 runs (9 atoms, 6×6×6 k-mesh): from 4 s (3 steps) to 9 s (4 steps) on 4 vCPUs (Intel Xeon), summing to 20 s."]}}